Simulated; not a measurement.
{"formula": "Y(HF)(BF4)2F", "space_group": "P2_1/m", "property": "band gap", "method": {"name": "HSE06, without phonons or spin–orbit coupling, but for the values that name the coupling", "program": "dft"}, "notes": ["Coordinates of k are in the reciprocal axes of the conventional cell."], "values": {"band_gap_eV": 10.26, "gap_type": "indirect, but nearly direct", "valence_top_at": "zone-boundary point k = (0, 0, 0.5)", "conduction_bottom_at": "zone-boundary point k = (0.5, 0, 0)", "least_direct_gap_eV": 10.27, "least_direct_gap_at": "zone-boundary point k = (0.5, 0, 0)", "band_gap_with_spin_orbit_eV": 10.25}, "structure": {"cell": {"a": 6.956, "b": 5.666, "c": 8.599, "beta": 113.27}, "sites": [["Y", "2e", 0.2281, 0.25, 0.154], ["B", "2e", 0.4226, 0.25, 0.8104], ["B", "2e", 0.7405, 0.25, 0.5506], ["H", "2e", 0.9393, 0.25, 0.3522], ["F", "2a", 0, 0, 0], ["F", "2e", 0.2743, 0.25, 0.8841], ["F", "2e", 0.3317, 0.25, 0.639], ["F", "2e", 0.5662, 0.25, 0.3974], ["F", "2e", 0.922, 0.25, 0.5197], ["F", "2e", 0.9398, 0.25, 0.2404], ["F", "4f", 0.2613, 0.5491, 0.3541], ["F", "4f", 0.4466, 0.5481, 0.13]], "relaxed_in": "r²SCAN", "starting_structure": "a guess, made by putting other elements into another crystal's structure, and relaxing or resizing it with learned potentials"}, "ground_state": {"method": "r²SCAN", "program": "dft", "energy_above_hull_meV_per_atom": 0, "band_gap_eV": 8.69, "magnetic_order": "none"}, "notes_on_the_results": {"notes": ["The gap with spin–orbit coupling is HSE06's, less the 0.01 eV that the coupling takes from the gap in r²SCAN on this structure."], "on_the_method": {"known_error": "In our tests on 19 halides to which it gave over 6 eV, HSE06 was 2 eV narrower than the measured gap on average."}}, "run_times": {"this_property": ["HSE06 single point with band energies (28 atoms, 24 k-points, bands at 4 k-points): 14 s on 16 vCPUs (AMD EPYC).", "r²SCAN+SOC single point with band energies (28 atoms, 36 k-points, with a search for the band edges over many further k-points): 43 s on 16 vCPUs (Intel Xeon).", "Together these used 15 vCPU-minutes.", "Of these, the runs added for a study of the band edges with spin–orbit coupling (methods run: r²SCAN+SOC) used 11 vCPU-minutes.", "A calculation may also rest on runs that weren't added for it."]}}